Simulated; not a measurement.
{"formula": "ScNi9Zn2", "space_group": "P4/mmm", "property": "plasma frequency and Fermi velocity", "method": {"name": "r²SCAN", "program": "The DFT code and BoltzTraP2 26.3.1", "known_error": "In our tests on 28 metals, its plasma frequencies missed the measured ones by 13% in the median and were mostly too high, most of all in the magnets Fe and FeSn, at 1.7 and 2.6 times the measured."}, "notes": ["BoltzTraP2 interpolated the bands from 355 irreducible k-points. The sums over the Fermi surface are at 300 K, without spin–orbit coupling. The plasma frequency is Drude's, unscreened. All electrons are taken to have one mean free path λ, which isn't calculated. Correlations that make electrons heavier are left out.", "These are the figures of the magnetic order that is given, and can change much with that order.", "The remaining notes are on the crystal's structure and ground state.", "r²SCAN can give a metal moments that are too large, or that the real one lacks, and can choose the wrong order."], "structure": {"cell": {"a": 3.6, "c": 10.631}, "sites": [["Sc", "1a", 0, 0, 0], ["Ni", "1c", 0.5, 0.5, 0], ["Ni", "2e", 0, 0.5, 0.5], ["Ni", "2h", 0.5, 0.5, 0.3368], ["Ni", "4i", 0, 0.5, 0.1779], ["Zn", "2g", 0, 0, 0.3396]], "relaxed_in": "r²SCAN", "starting_structure": "a calculated one from the Alexandria database"}, "values": {"plasma_frequency_eV": 3.85, "rms_fermi_velocity_1e5_m_per_s": 3.1, "resistivity_times_mean_free_path_1e-16_ohm_m2": 12.4, "lowest_plasma_frequency_eV": 3.1, "highest_plasma_frequency_eV": 4.18, "resistivity_times_mean_free_path_along_best_axis_1e-16_ohm_m2": 10.4, "resistivity_times_mean_free_path_along_worst_axis_1e-16_ohm_m2": 20.3, "spin_polarisation_of_current_percent": 10}, "ground_state": {"method": "r²SCAN", "program": "dft", "energy_above_hull_meV_per_atom": 44, "magnetic_order": "ferromagnetic"}, "notes_on_the_results": {"notes": ["The plasma frequency is 4.18 eV in the ab plane and 3.10 along c, with a root mean square of 3.85.", "The resistivity times λ is 10.4 × 10⁻¹⁶ Ω m² in the ab plane and 20.3 along c, with a harmonic mean of 12.4.", "The mean plasma frequency is 2.86 eV for the majority spin and 2.58 eV for the minority spin, which add in squares. In these sums the two spins have 0.09 and 0.59 states per eV and atom, with root-mean-square velocities of 6.20 and 2.23 × 10⁵ m/s. With one relaxation time, the current's spin polarisation is 10%, in favour of the majority spin."]}, "run_times": {"this_property": ["r²SCAN single point with band energies, 5 runs (12 atoms, 600 k-points, spin-polarised): from 13 s (bands at 60 k-points) to 50 s (bands at 355 k-points) on 16 vCPUs, summing to 2.5 min.", "BoltzTraP2, band interpolation and Boltzmann transport, 3 runs (12 atoms, 24 bands): from 15 s (60 irreducible k-points) to 15 s (355 irreducible k-points) on 4 vCPUs (AMD EPYC), summing to 45 s.", "Together these used 44 vCPU-minutes."]}}